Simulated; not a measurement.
{"formula": "Fe2SnCl8", "space_group": "C2/m", "property": "orbital make-up of the electronic states", "method": {"name": "r²SCAN+U+rVV10 (U = 2.5 eV on Fe), with Löwdin's projections of the states", "program": "our DFT code", "known_error": "In our tests on eleven compounds of Cr to Ni, VASP's U, which acts on other orbitals than our DFT code's, gave the d states 1 to 9 points more of the valence edge, in one made the lowest empty state another band's, and moved the d states' centre up by up to 0.4 eV and the anion's p down by up to 0.6 in the five where those were compared, while another choice of orbitals often changes a share by 10 to 60% of itself."}, "notes": ["Our DFT code projects the states on free atoms' orbitals, made orthogonal by Löwdin's method, and our own script averages over energy, so counts and shares are approximate.", "A shell's centre is the mean energy of the middle 80% of its filled states, over all its element's atoms, and its marks are the means around their 10% and 90% points. Its count includes its share of the bonds, so a formally empty shell has one too.", "Energies are from the valence-band top, and states are counted down to −12 eV, or −17 for Sn 5s, Sn 5p and Cl 3p. A shell may have gaps between its marks, so its centre is a mean and needn't be a level. Weight in a distant band can pull a mark far out, and the centre too.", "The U lowers the filled states of the shell that it acts on and raises the empty ones, so these figures depend on its size.", "The shares of the highest filled and the lowest empty state are means over any states that are degenerate with them. Those within 0.3 eV can differ, since a flatter band nearby can outweigh that state.", "The rest of the states lies in shells that aren't named, such as most elements' outer s, or in no orbital, as between the atoms. Most metals' empty p shells aren't projected on, so their neighbours' counts and shares take in part of that weight.", "These states are calculated without spin–orbit coupling, which would split Sn 5p.", "The remaining notes are on the crystal's structure and ground state.", "A non-collinear magnetic order, of which none was calculated, may be lower.", "In our tests on five chlorides and bromides, the gap in r²SCAN with a U was up to 1.5 eV too narrow.", "r²SCAN+U+rVV10 can choose the wrong magnetic order, or give one to a crystal that really has none."], "caution": "The crystal's structure or ground state is in some doubt; see the notes after the results.", "structure": {"cell": {"a": 12.748, "b": 7.377, "c": 6.671, "beta": 101.9}, "sites": [["Fe", "4i", 0.1995, 0, 0.666], ["Sn", "2a", 0, 0, 0], ["Cl", "4i", 0.1771, 0, 0.3249], ["Cl", "4i", 0.3708, 0, 0.781], ["Cl", "8j", 0.1115, 0.2301, 0.7736]], "relaxed_in": "r²SCAN+U+rVV10 (U = 2.5 eV on Fe)", "starting_structure": "a calculated one from the Alexandria database"}, "values": {"filled_shells": {"Fe 3d": {"electrons_per_atom": 5.9, "centre_eV": -5.85, "lower_mark_eV": -6.7, "upper_mark_eV": -2.0}, "Sn 5s": {"electrons_per_atom": 1.9, "centre_eV": -4.41, "lower_mark_eV": -7.7, "upper_mark_eV": -0.1}, "Sn 5p": {"electrons_per_atom": 1.3, "centre_eV": null, "lower_mark_eV": null, "upper_mark_eV": -2.2}, "Cl 3p": {"electrons_per_atom": 5.5, "centre_eV": -2.3, "lower_mark_eV": -4.2, "upper_mark_eV": -1.1}}, "shares_within_0.3_eV_of_the_valence_band_top_percent": {"Cl 3p": 58, "Sn 5s": 28, "Fe 3d": 11, "the rest": 2}, "shares_within_0.3_eV_of_the_conduction_band_bottom_percent": {"Fe 3d": 82, "Cl 3p": 14, "Sn 5p": 1, "Sn 5s": 1, "the rest": 2}, "shares_of_the_highest_filled_state_percent": {"Cl 3p": 62, "Sn 5s": 29, "Fe 3d": 7, "the rest": 2}, "shares_of_the_lowest_empty_state_percent": {"Fe 3d": 84, "Cl 3p": 11, "Sn 5p": 1, "the rest": 2}}, "ground_state": {"method": "r²SCAN+U+rVV10", "program": "our DFT code", "energy_above_hull_meV_per_atom": 145, "magnetic_order": "antiferromagnetic"}, "notes_on_the_results": {"notes": ["Part of Sn 5p lies far down, among the s bands, which pull its lower mark down to −14.9 eV, and can pull its centre too, which comes out at −5.26 eV, so neither is given as a value.", "The remaining notes are on the crystal's structure and ground state.", "The crystal's relaxation moved far from the starting structure."]}, "run_times": {"this_property": ["Our DFT code, r²SCAN+U+rVV10 single point with density of states (11 atoms, 4×4×4 k-mesh, 9×9×9 k-mesh for the density of states, spin-polarised): 78 s on 16 vCPUs (AMD EPYC)."]}}